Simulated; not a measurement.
{"formula": "Cs5AcO4", "space_group": "C2/m", "property": "spin–orbit splittings at the band edges", "method": {"name": "r²SCAN with spin–orbit coupling", "program": "dft", "known_error": "In our tests on 11 semiconductors with no atom heavier than tellurium, r²SCAN's split-off energies were typically 5% under the measured ones (in Carrier and Wei, arXiv:cond-mat/0403409), while its gaps are usually too narrow, and its spin splittings have had only one test against measurement (Sakano et al., arXiv:1205.3005)."}, "notes": ["The bands, and so the gap, were made self-consistent with spin–orbit coupling, with no atom moved.", "The crystal has an inversion, which with time reversal keeps every level twofold, so no band's spins are split.", "Coordinates of k are in the reciprocal axes of the conventional cell.", "The remaining notes are on the crystal's structure and ground state.", "The gap in r²SCAN+rVV10 is typically 20 to 30% too narrow, by our tests.", "With spin–orbit coupling a gap in r²SCAN+rVV10 is usually too narrow, so it needn't be nearer the real one than the gap without."], "values": {"r²SCAN_gap_without_the_coupling_eV": 1.56, "r²SCAN_gap_with_the_coupling_eV": 1.35, "valence_top_at": "zone-boundary point k = (0.5, 0.5, 0)", "conduction_bottom_at": "Γ", "valence_spin_splitting_meV": 0, "valence_spin_splitting_coefficient_α_eV_Å": 0, "conduction_spin_splitting_meV": 0, "conduction_spin_splitting_coefficient_α_eV_Å": 0}, "structure": {"cell": {"a": 18.112, "b": 3.939, "c": 8.014, "beta": 103.45}, "sites": [["Cs", "2a", 0, 0, 0], ["Cs", "4i", 0.3348, 0, 0.6573], ["Cs", "4i", 0.3374, 0, 0.1818], ["Ac", "2c", 0, 0, 0.5], ["O", "4i", 0.1446, 0, 0.5727], ["O", "4i", 0.4955, 0, 0.2884]], "relaxed_in": "r²SCAN+rVV10", "starting_structure": "a calculated one from the Alexandria database"}, "ground_state": {"method": "r²SCAN+rVV10", "program": "dft", "energy_above_hull_meV_per_atom": 17, "magnetic_order": "none"}, "notes_on_the_results": {"notes": ["Without the coupling, neither edge is a threefold level that lies clear of the other bands, so no split-off energy is given."]}, "run_times": {"this_property": ["r²SCAN single point, 2 runs (10 atoms): 16 s (36 k-points) and 39 s (150 k-points) on 4 vCPUs (Intel Xeon).", "r²SCAN single point with band energies (10 atoms, 36 k-points, bands at 99 k-points): 14 s on 16 vCPUs (Intel Xeon).", "r²SCAN single point with band energies (10 atoms, 36 k-points, bands at 27 k-points): 27 s on 4 vCPUs (Intel Xeon).", "r²SCAN+SOC single point with band energies (10 atoms, 36 k-points, with a search for the band edges over many further k-points): 4.3 min on 16 vCPUs (Intel Xeon).", "Together these used 79 vCPU-minutes."]}}